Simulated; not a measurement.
{"formula": "Sc5Fe2Cu", "space_group": "I4/mcm", "property": "magnetic ordering temperature, exchange couplings and magnons", "method": {"name": "r²SCAN linear response, with a classical Monte Carlo", "program": "The DFT code and UppASD 6.0.2"}, "notes": ["The spins are turned slightly, with all the electrons free to relax, and the energy is mapped on E = −Σ J e·e over pairs of unit vectors, so a positive J favours parallel spins.", "The Curie–Weiss temperature is much rougher than an ordering temperature, and can have the wrong sign where couplings compete.", "A coupling's neighbours are the number of such pairs that an atom of its first site has, on average.", "An element's sites are numbered as they come in the structure.", "The remaining notes are on the crystal's structure and ground state.", "r²SCAN puts the magnetic metals Cr, Fe and Co too low in energy beside many of their compounds, so one that has been made can seem unstable, most of all where that element is among its competing phases.", "r²SCAN can give a metal moments that are too large, or that the real one lacks, and can choose the wrong order."], "caution": "Some of these results are doubtful; see the notes after them.", "structure": {"cell": {"a": 6.782, "c": 13.517}, "sites": [["Sc", "4c", 0, 0, 0], ["Sc", "16l", 0.1747, 0.6747, 0.145], ["Fe", "8h", 0.3837, 0.8837, 0], ["Cu", "4a", 0, 0, 0.25]], "relaxed_in": "r²SCAN", "starting_structure": "a guess, made by putting other elements into a known structure and scaling its cell"}, "values": {"curie_temperature_K": 418, "mean_field_temperature_K": 802, "curie_weiss_temperature_K": 802, "model_keeps_the_order": true, "magnon_bandwidth_meV": 319, "mean_spins_by_hirshfeld_partitioning_μB": {"Fe": 2.05}, "chief_couplings": [{"pair": "Fe–Fe", "distance_Å": 2.23, "neighbours": 1, "J_meV": 91.0}, {"pair": "Fe–Fe", "distance_Å": 3.85, "neighbours": 4, "J_meV": 21.9}, {"pair": "Fe–Fe", "distance_Å": 6.02, "neighbours": 4, "J_meV": 9.7}, {"pair": "Fe–Fe", "distance_Å": 6.78, "neighbours": 4, "J_meV": -3.3}, {"pair": "Fe–Fe", "distance_Å": 7.36, "neighbours": 1, "J_meV": -6.2}, {"pair": "Fe–Fe", "distance_Å": 8.29, "neighbours": 4, "J_meV": 1.8}, {"pair": "Fe–Fe", "distance_Å": 8.29, "neighbours": 4, "J_meV": -0.1}]}, "ground_state": {"method": "r²SCAN", "program": "dft", "energy_above_hull_meV_per_atom": 109, "magnetic_order": "ferromagnetic", "kind_of_order_is_decided_in_this_method": false}, "notes_on_the_results": {"notes": ["In this calculation it is a metal. The moments on Sc1 (0.49 μB) and Sc2 (0.51 μB) count as induced, and not as spins. Induced moments are by Hirshfeld's partitioning. The spins of Fe are given the atoms' own moments, by Hirshfeld's partitioning, since the DFT code's figure for the moment that turns with each is much smaller, or of the other sign. The magnons depend on that choice, and are rough.", "All of one atom's couplings add up to: Fe +207 meV. The model fades them out between 12 and 24 Å, and each sum is of the faded ones, though the chief couplings are given whole.", "In the model this order is stable against every small turn, so no spiral, canting or other order lies lower.", "In one direction its order has next to no stiffness, since its layers or chains are hardly coupled or since couplings cancel, and a lone layer or chain of such spins never quite orders. So the Monte Carlo's figure is only an estimate: the temperature at which the order spreads across the finite sample that was simulated, or across one of its layers. Whether and where the real crystal orders would depend on its anisotropy and on quantum fluctuations, which are left out.", "The magnons are from linear spin-wave theory without anisotropy, and the stiffness D of ħω = Dq² is 763 meV Å², the geometric mean of three principal values that run from 170 to 1600. That is an exchange stiffness A of 2.9 pJ/m. The stiffness is for the crystal's own net moment, which is 0.36 times the sum of the model's spins. With the two so far apart, neither stiffness is given as a value. The higher magnons would be broadened by the electrons' spin flips.", "The response is on a k-mesh of 432 points, with a smearing of 0.1 eV.", "A metal's distant couplings converge slowly. In our test on 142 metals of up to 16 atoms, by the force theorem, a k-mesh 1.5 times as fine, with the couplings faded out by 36 Å, changed the mean-field temperature by a median 1%. It changed those stiffnesses and magnon speeds that we would give as values by a median 3%, and one in ten by over 14%, and it reversed the order's stability against small turns in 9 of the metals.", "The remaining notes are on the crystal's structure and ground state.", "The magnetic order is undecided, since the lowest states are too close to rank with confidence."]}, "run_times": {"this_property": ["r²SCAN single point (16 atoms, 75 k-points, spin-polarised, light settings): 23 s on 4 vCPUs (Intel Xeon).", "r²SCAN single point with exchange couplings (16 atoms, 432 k-points, spin-polarised): 29 min on 16 vCPUs (Intel Xeon).", "UppASD, classical Heisenberg Monte Carlo temperature scan with the model's ground state and spin waves (4 spins and 1,490 couplings per cell, supercells of some thousands of spins): 7.0 min on 2 vCPUs (AMD EPYC).", "Together these used 7.9 vCPU-hours."]}}